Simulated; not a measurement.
{"formula": "NaCa2MoF8", "space_group": "Cmmm", "property": "relaxed structure and formation energy", "method": {"name": "r²SCAN+U (U = 2.7 eV on Mo)", "program": "dft", "known_error": "On oxides and halides with a U in our tests, it missed measured formation enthalpies by 0.03 eV per atom and volumes by 1% on average. Its competing phases and elements may have used any of our builds. Put on one zero, their energies agreed within 0.13 meV per atom in nine of ten, but about one magnetic run in fifty ended in another state."}, "notes": ["A learned potential took the relaxation's first steps, and DFT finished it. No distortion of lower symmetry was looked for, except any that an order of spins or orbitals brings, so the crystal may be unstable against one.", "The hull is built from a list of measured and predicted phases of these elements, in the same method. Most of those were relaxed by a learned potential and then loosely by DFT, which in a few left the potential's cell as it was.", "The energies of the metals with a U, and of O₂, F₂ and Cl₂, each have a shift that is fitted to measured formation enthalpies.", "In our tests on fluorides of Cr and Co, the method favoured the metal's higher valence by about 0.2 eV per metal atom, which bears on the energy above the hull.", "A label such as F1 counts that element's sites, in the structure's order.", "The formation energy is relative to bcc Na, fcc Ca, Mo's fitted energy and F₂'s fitted energy.", "Our list of phases has no other structure of this formula, so none was compared.", "The gap in r²SCAN+U may be too narrow, but a U on Mo or W can also open a gap in a crystal that is really a metal.", "r²SCAN+U can choose the wrong magnetic order, or give one to a crystal that really has none."], "caution": "Some of these results are doubtful; see the notes after them.", "values": {"formation_energy_eV_per_atom": -3.535, "energy_above_hull_meV_per_atom": 40, "band_gap_eV": 4.85, "gap_is_direct": true, "least_direct_gap_eV": 4.85, "density_g_per_cm3": 3.23, "volume_Å3_per_atom": 15.03, "magnetic_order": "ferromagnetic", "kind_of_order_is_decided_in_this_method": false, "net_moment_μB_per_formula_unit": 3.0, "dimensions_of_bonding": 3, "is_polar": false, "nearest_neighbours_Å": {"Mo–F": 2.06, "Na–F": 2.18, "Ca–F": 2.2}, "neighbours": {"Na": "6 F (2 at 2.18 and 4 at 2.40 Å) [NaF₆ octahedron, uneven bonds, angles 69 to 111°]", "Ca": "6 F (2 at 2.20, 2 at 2.26 and 2 at 2.32 Å) [CaF₆ octahedron, angles 77 to 103°]", "Mo": "6 F (4 at 2.06 and 2 at 2.09 Å) [MoF₆ octahedron, angles 83 to 97°]", "F1": "1 Na at 2.18 Å and 2 Ca at 2.20 Å", "F2": "1 Mo at 2.09 Å and 2 Ca at 2.32 Å", "F3": "1 Mo at 2.06 Å, 1 Ca at 2.26 Å and 1 Na at 2.40 Å"}, "shortest_distances_of_other_pairs_Å": {"Ca–Ca": 3.44, "Na–Mo": 3.53, "Na–Ca": 3.94, "Ca–Mo": 3.98}, "lowest_mixture_of_other_formulas": [{"formula": "CaF2", "space_group": "Fm-3m", "share_of_atoms": 0.5, "formation_energy_eV_per_atom": -4.259, "structure_is_from": "the Materials Project"}, {"formula": "NaMoF4", "space_group": "P2_1/c", "share_of_atoms": 0.5, "formation_energy_eV_per_atom": -2.89, "structure_is_by_analogy": true}], "energy_above_that_mixture_meV_per_atom": 40}, "structure": {"cell": {"a": 7.09, "b": 7.207, "c": 7.062}, "sites": [["Na", "2a", 0, 0, 0], ["Ca", "4l", 0, 0.5, 0.2437], ["Mo", "2d", 0, 0, 0.5], ["F", "4g", 0.3071, 0, 0], ["F", "4h", 0.2944, 0, 0.5], ["F", "8n", 0, 0.1891, 0.2804]], "relaxed_in": "r²SCAN+U (U = 2.7 eV on Mo)", "before_relaxation": {"source": "a calculated one from the Alexandria database", "space_group": "P2/m", "cell": {"a": 4.499, "b": 7.332, "c": 5.383, "beta": 91.92}, "sites": [["Na", "1a", 0, 0, 0], ["Ca", "2l", 0.5, 0.2423, 0.5], ["Mo", "1b", 0, 0.5, 0], ["F", "2m", 0.3743, 0, 0.2713], ["F", "2n", 0.3696, 0.5, 0.2528], ["F", "4o", 0.1175, 0.2808, 0.7678]]}}, "notes_on_the_results": {"notes": ["The lowest orders that were compared lie within 1 meV per magnetic atom of each other, so in this method the crystal would order only below about 10 K, if at all, unless other pairs of spins couple more strongly.", "The crystal's relaxation moved far from the starting structure.", "The crystal's relaxation began in space group P2/m with 12 atoms in the primitive cell, and ended within 0.03 Å of the higher symmetry of space group Cmmm.", "Through its 6 F, Na shares edges with 2 Mo, and corners with 8 Ca. Through its 6 F, Ca shares edges with 2 Ca, and corners with 4 Na and 4 Mo. Through its 6 F, Mo shares edges with 2 Na, and corners with 8 Ca.", "The magnetic order is undecided, since the lowest states are too close to rank with confidence.", "Occupations of the d shells' natural orbitals, out of 1 for each spin, with U = 2.7 eV on Mo: Mo, majority 0.98 × 3, 0.23, 0.22 and minority 0.20, 0.19, 0.09 × 2, 0.08.", "The band gap is direct, at Γ. Both edges of the gap belong to the majority spin. The valence bands are as high at the zone-boundary point k = (0.5, 0.5, 0.5), to within 0.01 eV. Here k is in the reciprocal axes of the conventional cell."]}, "run_times": {"relaxation_and_ground_state": ["The learned potential PET-MAD, first guess at the structure, which DFT may not use (12 atoms): 15 s on 4 vCPUs (AMD EPYC).", "r²SCAN+U single point, 12 runs: from 10 s (12 atoms, 36 k-points, light settings) to 32 s (24 atoms, 18 k-points, spin-polarised, light settings) on 4 vCPUs (Intel Xeon), summing to 4.7 min.", "r²SCAN+U single point, 3 runs (24 atoms, spin-polarised, light settings): from 6 s (63 k-points) to 22 s (60 k-points) on 16 vCPUs, summing to 34 s.", "r²SCAN+U relaxation, 8 runs (spin-polarised): from 8 s (12 atoms, 216 k-points, 2 steps) to 45 s (24 atoms, 120 k-points, 2 steps) on 16 vCPUs, summing to 2.4 min.", "r²SCAN+U single point with band energies, 2 runs (12 atoms, 240 k-points, spin-polarised): 18 s (bands at 15 k-points) and 25 s (bands at 87 k-points) on 16 vCPUs (Intel Xeon).", "Together these used 79 vCPU-minutes."]}}